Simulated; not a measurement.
{"title": "Sb (adatom) + Si (top layer) → Sb (top layer) + Si (adatom), on Si(001)-2×1, strained by +3.0% in its plane, with its path", "sort": "an adatom's exchange into the top layer", "process": "epitaxy on Si from the vapour, or its doping, pretreatment or contamination", "equation": "Sb (adatom) + Si (top layer) → Sb (top layer) + Si (adatom)", "surface": "Si(001)-2×1, strained by +3.0% in its plane: rows of dimers, eight to a cell. It is clean. Before the step it holds one adatom, in the lowest place that was found outside the top layer. The displaced atom ends wherever the lowest path that was found leaves it, which needn't be its own lowest place.", "series": [{"series": "an adatom's exchange into the top layer, as the dopant changes (crystal: Si; face: (001)-2×1; cover: none; strain: strained by +3.0% in its plane)", "what_changes": "the dopant", "here": "Sb"}, {"series": "an adatom's exchange into the top layer, as the strain changes (dopant: Sb; crystal: Si; face: (001)-2×1; cover: none)", "what_changes": "the strain", "here": "strained by +3.0% in its plane"}], "method": {"slab": "The slab has 7 atomic layers, and was built, before its strain, at the bulk's r²SCAN+rVV10 lattice constants. Its lowest two layers are held, as is the underside's ending of H. The top's reconstruction and cover were chosen, and weren't tested against others. For this record DFT relaxed all but the 64 held atoms of the slab's 145 (Si₁₁₂SbH₃₂), in a periodic cell of 15.84 by 15.84 Å at 90° (2.51 nm²) that is 22.5 Å high.", "dft": "Plane-wave PAW DFT in our DFT code, with a cutoff of 510 eV (around which the plane waves fade out), the single k-point (0.25, 0.25), Gaussian smearing of 0.02 eV and a dipole correction. Structures were converged on r²SCAN+rVV10's own forces, to 0.03 eV/Å unless a doubt says otherwise, by our optimiser, in which a learned potential only chooses the next point. Each energy is then a single point with a search for lower electronic states, magnetic ones included. The values in HSE06-D3(BJ), rev-vdW-DF2 and RPBE are such single points on r²SCAN+rVV10's structures, and not those methods' own minima or saddles. RPBE has no dispersion term, so can put a state that dispersion binds, as it does a large adsorbed molecule, far too high.", "search": "Paths were searched with the potential PET-MAD (PET-MAD-S 1.6, learned from r²SCAN without spin), with D3(BJ) added. It relaxed 48 chains of images to 8 given ends, and found 42 paths, repeats included. 7 of the lowest paths were then tried in DFT. A path, or another reaction altogether, may exist.", "zero_point_terms": "They are harmonic, from the vibrations of 5 atoms at and around the reacting bonds, with all the others held. Each is for r²SCAN+rVV10's own states, and needn't suit a method whose value is between others. "}, "known_errors": ["This sort of step hasn't been checked against measurements. Where 17 of our saddles' energies from the gas were set against experiments, mostly for small molecules on silicon and metals, r²SCAN+rVV10 was off by 0.38 eV on average (70% of their mean size), and too low in 16. On the same structures the error was 0.30 eV (55%) in rev-vdW-DF2, 0.28 eV (51%) in RPBE.", "In 94 random steps of this kind, a second search with two to four times the tries found a path more than 0.1 eV lower, or one with no barrier, in 6, where barriers averaged 1.0 eV. Six slower ones hadn't ended, and neither search can find a mechanism that wasn't among its routes.", "On our structures, mostly of non-metals, VASP's single points repeated 133 of r²SCAN+rVV10's barriers to 0.008 eV on average (1% of their mean size), and 159 reaction energies to 0.012 eV (1%). A finer k-mesh moved such values by under 0.01 eV on average (under 1%), and by 0.17 eV at most.", "Energies are electronic ones, extrapolated to no smearing, with no zero-point, thermal or entropy terms and no spin–orbit coupling. They hold for this slab and coverage, and the slab's size wasn't varied for this case."], "doubts": ["Some of these results are doubtful; see the notes after them."], "reacting_bonds": {"where_the_product's_search_began": "the Sb adatom takes a top Si atom's place, and pushes it out onto the surface"}, "outcome": "No path for this step was found, so the barrier is unknown. One search ended thus: “The search hadn't ended after 540 DFT calculations.” The product is the lowest that a separate search with the potential found, relaxed by DFT.", "values": [{"quantity": "barrier", "definition": "No path was found.", "eV": null}, {"quantity": "reaction energy", "definition": "The energy of the surface after the step less that of the surface before the step. It's negative where the step releases energy.", "eV": {"r²SCAN+rVV10": -0.25}, "zero_point_term_to_add_eV": {"r²SCAN+rVV10": -0.01}}], "notes": ["HSE06-D3(BJ)'s values are less sure, since the program warned of the surface before the step (dispersion reference change).", "rev-vdW-DF2's values are less sure, since the program warned of the surface after the step (changed order, unconfirmed state).", "RPBE's values are less sure, since the program warned of the surface after the step (changed order, unconfirmed state)."], "states": {"about": "All of these are r²SCAN+rVV10's, unless a key names another method. An atom's number is its place in the cell, and a bonded neighbour is any atom within about 1.3 times the sum of the covalent radii, which at a saddle can be a mere contact. Energies count from the surface before the step, with any arriving gas far away. Bader's charges are left out where their basins were doubtful, and on a slab with covalent bonds between like atoms, where their signs can mislead. Löwdin's are on another scale, and are too positive by the electrons that their orbitals miss, as their mean shows. Atoms' moments are Hirshfeld's. A slab's gap and edges are those of the whole thin slab at its k-points, surface states and underside included, so they aren't the material's own. Those points omit Γ, so they can overstate even the slab's gap, and serve only to compare states. The dipole is the whole cell's, and is positive where its positive end is on top.", "in_order": [{"state": "the surface before the step", "is": "a minimum", "energy_eV": 0.0, "bonded_neighbours_Å": {"Si7": "Si8 2.36, Si19 2.38, Si23 2.38, Sb145 2.59", "Sb145": "Si8 2.57, Si7 2.59"}, "loewdin_charges_e": {"Si7": 0.0, "Sb145": 0.15, "mean of all atoms": 0.04}, "moments_muB": {"cell": 1.0, "Sb145": 0.79, "Si6": 0.43, "Si5": -0.33}, "gap_eV": {"r²SCAN+rVV10": 0.38, "HSE06-D3(BJ)": 0.63}, "band_edges_from_the_vacuum_eV": {"r²SCAN+rVV10": {"highest_filled": -5.02, "lowest_empty": -4.64}, "HSE06-D3(BJ)": {"highest_filled": -5.11, "lowest_empty": -4.48}}, "dipole_e_Å": -0.14}, {"state": "the surface after the step", "is": "a minimum", "energy_eV": -0.25, "bonded_neighbours_Å": {"Si7": "Si8 2.37, Si4 2.37, Si20 2.42", "Sb145": "Si19 2.61, Si23 2.62, Si8 2.65"}, "loewdin_charges_e": {"Si7": -0.02, "mean of all atoms": 0.04}, "moments_muB": {"cell": -1.0, "Si3": -0.55, "Si2": -0.45, "Si10": -0.45, "Si1": 0.44}, "gap_eV": {"r²SCAN+rVV10": 0.56, "HSE06-D3(BJ)": 0.84}, "band_edges_from_the_vacuum_eV": {"r²SCAN+rVV10": {"highest_filled": -4.96, "lowest_empty": -4.4}, "HSE06-D3(BJ)": {"highest_filled": -5.09, "lowest_empty": -4.24}}, "dipole_e_Å": -0.07, "other_bonds_since_the_reactants": "Si4–Si7, Si7–Si20, Si19–Sb145 and Si23–Sb145 formed, and Si7–Si19, Si7–Si23 and Si7–Sb145 parted"}]}, "structures": {"about": "Positions in Å of the reacting groups and the atoms that hold them, with the vacuum along +z. The slab is periodic in its plane, so two bonded atoms may be printed a cell apart. The minima and saddles are r²SCAN+rVV10's.", "the surface before the step": "Si4 10.84 -0.05 14.33; Si7 8.64 3.96 14.63; Si8 11.00 3.96 14.65; Si19 8.04 1.89 13.61; Si20 11.76 1.98 13.58; Si23 8.04 6.02 13.61; Sb145 9.82 3.96 16.94", "the surface after the step": "Si4 11.03 0.19 14.81; Si7 12.33 1.95 15.73; Si8 11.08 3.75 14.85; Si19 7.98 1.96 13.55; Si20 11.83 1.98 13.36; Si23 8.01 5.91 13.59; Sb145 8.45 3.91 15.22"}, "notes_on_the_results": {"doubts": ["In at least one state a bare dimer is flat, with opposed spins, where the clean face's are buckled. ", "The single point of the surface after the step has a force of 0.11 eV/Å, where the run that made its structure had 0.01.", "The program warned of the electronic state or energy of the surface after the step (changed order, unconfirmed state)."]}, "run_times": ["relaxations with the learned potential PET-MAD and D3(BJ), 5 runs (145 atoms): 57 to 236 s each on 8 vCPUs (AMD EPYC, Intel Xeon).", "r²SCAN+rVV10 relaxation in our DFT code, with the learned potential PET-MAD choosing the steps, 8 runs (145 atoms): 358 to 1,093 s each on 16 vCPUs (AMD EPYC, Intel Xeon).", "r²SCAN+rVV10 single point in our DFT code, with a search for lower electronic states, 8 runs (145 atoms): 209 to 566 s each on 16 vCPUs (AMD EPYC, Intel Xeon).", "search for the step's paths with the learned potential PET-MAD and D3(BJ), 2 runs (145 atoms): 7,864 to 9,723 s each on 16 vCPUs (AMD EPYC).", "r²SCAN+rVV10 search for saddles and their ends in our DFT code, with the learned potential PET-MAD choosing the steps, 2 runs (145 atoms): 38,080 to 50,640 s each on 16 vCPUs (AMD EPYC).", "search for the lowest product with the learned potential PET-MAD and D3(BJ) (145 atoms): 81 s on 16 vCPUs (AMD EPYC).", "rev-vdW-DF2 single point in our DFT code, with a search for lower electronic states, 2 runs (145 atoms): 426 to 489 s each on 16 vCPUs (AMD EPYC, Intel Xeon).", "RPBE single point in our DFT code, with a search for lower electronic states, 2 runs (145 atoms): 188 to 793 s each on 16 vCPUs (Intel Xeon).", "HSE06-D3(BJ) single point in our DFT code, with a search for lower electronic states, 2 runs (145 atoms): 689 to 923 s each on 16 vCPUs (AMD EPYC).", "r²SCAN+rVV10 force constants by finite differences in our DFT code, 2 runs (145 atoms): 864 to 1,661 s each on 16 vCPUs (AMD EPYC)."]}